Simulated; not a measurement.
{"formula": "LuAl(BO3)2", "space_group": "R-3", "property": "spin–orbit splittings at the band edges", "method": {"name": "r²SCAN with spin–orbit coupling", "program": "dft", "known_error": "In our tests on 11 semiconductors with no atom heavier than tellurium, r²SCAN's split-off energies were typically 5% under the measured ones (in Carrier and Wei, arXiv:cond-mat/0403409), while its gaps are usually too narrow, and its spin splittings have had only one test against measurement (Sakano et al., arXiv:1205.3005)."}, "notes": ["The bands, and so the gap, were made self-consistent with spin–orbit coupling, with no atom moved.", "The crystal has an inversion, which with time reversal keeps every level twofold, so no band's spins are split.", "r²SCAN puts lutetium's filled 4f level too high, so it may form the valence top here or mix into it, where a real crystal's doesn't.", "Coordinates of k are in the reciprocal axes of the conventional cell.", "The remaining notes are on the crystal's structure and ground state.", "The gap in r²SCAN is typically 20 to 30% too narrow, by our tests."], "structure": {"cell": {"a": 4.672, "c": 15.041}, "sites": [["Lu", "3a", 0, 0, 0], ["Al", "3b", 0, 0, 0.5], ["B", "6c", 0, 0, 0.239], ["O", "18f", 0.0227, 0.3917, 0.9085]], "relaxed_in": "r²SCAN", "starting_structure": "a calculated one, made by putting other elements into a structure from the Materials Project or the Crystallography Open Database and relaxing it with the learned potential PET-OMat"}, "values": {"r²SCAN_gap_without_the_coupling_eV": 6.49, "r²SCAN_gap_with_the_coupling_eV": 6.44, "valence_top_at": "near k = (0.52, −0.08, 0.6)", "conduction_bottom_at": "zone-boundary point k = (0, 0.5, 1)", "valence_spin_splitting_meV": 0, "valence_spin_splitting_coefficient_α_eV_Å": 0, "conduction_spin_splitting_meV": 0, "conduction_spin_splitting_coefficient_α_eV_Å": 0}, "ground_state": {"method": "r²SCAN", "program": "dft", "energy_above_hull_meV_per_atom": 10, "magnetic_order": "none"}, "notes_on_the_results": {"notes": ["Without the coupling, neither edge is a threefold level that lies clear of the other bands, so no split-off energy is given."]}, "run_times": {"this_property": ["r²SCAN+SOC single point with band energies (10 atoms, 100 k-points, with a search for the band edges over many further k-points): 10 s on 16 vCPUs (Intel Xeon)."]}}